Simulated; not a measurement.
{"formula": "NiAuS2", "space_group": "R-3m", "property": "Mössbauer parameters", "of": {"nucleus": "197Au"}, "method": {"name": "r²SCAN", "program": "dft", "known_error": "Those of linear gold(I) were 11 to 38% too small, and those of square-planar gold(III) up to 1.9 mm/s off, most of all where the measured one is near zero. These runs use the DFT code's usual PAW data, as the ground state did."}, "notes": ["The hyperfine field rests on the calculated magnetic order, leaves out its orbital and dipolar parts, which can be as large, and isn't given as a value. It has hardly been tested at this nucleus, and may be several times off.", "Spin–orbit coupling is left out, which can move the gradients at and beside Au. In our tests it moved some heavy elements' by next to nothing, and Bi's in Bi₂Se₃ by over half.", "The gradients are those of the magnetic state, whose order, uneven filling of the orbitals or slight distortion can give a site a gradient or an asymmetry that the structure's symmetry forbids.", "The remaining notes are on the crystal's structure and ground state.", "Without a U, r²SCAN can turn an insulating sulfide or selenide with moments into a metal, as r²SCAN did GaV₄S₈ in our tests, though most such metals had no gap in HSE06 either.", "r²SCAN can give a metal moments that are too large, or that the real one lacks, and can choose the wrong order."], "caution": "The crystal's structure or ground state is in some doubt; see the notes after the results.", "structure": {"cell": {"a": 3.41, "c": 20.977}, "sites": [["Ni", "3a", 0, 0, 0], ["Au", "3b", 0, 0, 0.5], ["S", "6c", 0, 0, 0.3904]], "relaxed_in": "r²SCAN", "starting_structure": "a calculated one from the Alexandria database"}, "values": {"sites": {"Au": {"isomer_shift_mm_per_s": null, "quadrupole_splitting_mm_per_s": -4.81, "Vzz_1e21_V_per_m2": -45.3, "asymmetry": 0, "Vzz_axis": "along c (towards a neighbouring S)", "contact_hyperfine_field_T": null}}}, "ground_state": {"method": "r²SCAN", "program": "dft", "energy_above_hull_meV_per_atom": 0, "magnetic_order": "antiferromagnetic"}, "notes_on_the_results": {"notes": ["The parameters are for atoms at rest. Velocities are for the γ ray of 77.3 keV. The splitting has the sign of eQVzz, for the ground level's tabulated quadrupole moment Q of +547 mb (Stone, IAEA, INDC(NDS)-0833, 2021).", "At Au the isomer shift comes out as +2.35 mm/s.", "At Au the calculation gives a contact hyperfine field of zero.", "By Löwdin's projections in the DFT code, Au's d orbitals hold 9.64 electrons, and dxy + dx²−y² − (dxz + dyz)/2 − dz² is +0.26, with z along the axis of Vzz. These counts move charge from anions to cations, so they compare only between sites with like neighbours, and to about 0.03 electron. A positive imbalance makes Vzz more positive, but uneven p orbitals, which aren't counted, often outweigh it.", "The isomer shift is against a source in Pt, from the density at the nucleus by a straight line that is fitted to the measured shifts of 12 sites. It misses those by nearly a fifth of their range, so the shift isn't given as a value.", "The remaining notes are on the crystal's structure and ground state.", "The Ni ions lie on a symmetry axis and, by a rough count from the net moment, may have their d level partly filled, and no run started from a Jahn–Teller distortion that alternates from ion to ion. So r²SCAN could have missed a gap that needs such a distortion, or an order of the orbitals or charges."]}, "run_times": {"this_property": ["r²SCAN single point with electric field gradients (8 atoms, 3,125 k-points, spin-polarised): 64 s on 16 vCPUs (Intel Xeon).", "r²SCAN single point with electric field gradients on a coarser k-mesh as a check (8 atoms, 1,600 k-points, spin-polarised): 3.4 min on 4 vCPUs (Intel Xeon).", "r²SCAN single point (8 atoms, 1,600 k-points, spin-polarised): 40 s on 16 vCPUs (AMD EPYC).", "Together these used 41 vCPU-minutes."]}}